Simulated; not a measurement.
{"formula": "GeSiS3", "space_group": "P2_1/c", "property": "vacancy", "of": {"defect": "Si vacancy", "charge": 0}, "method": {"name": "r²SCAN+rVV10 supercell, relaxed in a fixed cell", "program": "dft", "known_error": "In 25 pure metals the vacancy's energy was 0.3 eV from the measured one on average and up to 1.1 eV off, and five vacancies other than O's in compounds with a gap were 0.2 to 1.1 eV too low; no alloy or metallic compound was checked, and of magnetic compounds only two oxides, whose O vacancies were 0.3 and 0.9 eV too high."}, "notes": ["Only the neutral defect was calculated, though in a crystal with a gap a charged one may cost less.", "The remaining notes are on the crystal's structure and ground state.", "The gap in r²SCAN+rVV10 is typically 20 to 30% too narrow, by our tests."], "structure": {"cell": {"a": 7.05, "b": 10.491, "c": 6.562, "beta": 107.14}, "sites": [["Ge", "4e", 0.1244, 0.0429, 0.2774], ["Si", "4e", 0.3083, 0.7245, 0.4861], ["S", "4e", 0.0492, 0.664, 0.9], ["S", "4e", 0.2169, 0.5296, 0.4398], ["S", "4e", 0.5084, 0.7355, 0.8039]], "relaxed_in": "r²SCAN+rVV10", "starting_structure": "a calculated one from the Alexandria database"}, "values": {"formation_energy_with_its_atom_put_in_its_element_eV": null, "element_as": null, "change_of_net_moment_muB": null}, "ground_state": {"method": "r²SCAN+rVV10", "program": "dft", "energy_above_hull_meV_per_atom": 26, "magnetic_order": "none"}, "notes_on_the_results": {"notes": ["Its energy isn't settled. Of the 42 atoms over 5.1 Å away, it moves 1 by more than the 0.5 Å that is allowed. The largest such move is Ge's 0.90 Å, so the supercell may be too small for it, or the crystal unstable. In a supercell of 60 atoms that repeats every 10.5 Å, the calculation gave 3.58 eV for the vacancy, against Si (space group Fd-3m). A lone vacancy's energy in this crystal may be very different, so nothing here counts as a value. A learned potential (PET-OMat) gave DFT its first guess. Ten further starting structures for DFT had a new bond or two between the vacancy's anions, or one anion moved into the empty site. One of the first kind gave the lowest form."]}, "run_times": {"this_property": ["The learned potential PET-OMat, relaxations of a supercell with a vacancy (59 atoms, 1 defect position): 85 s on 16 vCPUs (AMD EPYC).", "r²SCAN+rVV10 relaxation in a fixed cell, 13 runs (6 k-points): from 26 s (59 atoms, 14 steps) to 2.4 min (59 atoms, 22 steps) on 16 vCPUs, summing to 15 min.", "r²SCAN+rVV10 single point, 26 runs (59 atoms): from 14 s to 63 s (both of those: 6 k-points, spin-polarised) on 16 vCPUs, summing to 13 min.", "r²SCAN+rVV10 single point, 5 runs: from 7 s (20 atoms, 18 k-points) to 94 s (59 atoms, 6 k-points, spin-polarised) on 4 vCPUs, summing to 4.5 min.", "r²SCAN+rVV10 relaxation in a fixed cell (59 atoms, 6 k-points, 23 steps): 1.8 min on 16 vCPUs (Intel Xeon).", "Together these used 8.5 vCPU-hours.", "Its runs, timed or not, include those on the perfect crystal, but not any shared ones behind its element's energy."]}}